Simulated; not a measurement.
{"series": "2 F at the O vacancy of amorphous InGaZnO₄ in a stack of amorphous SiO₂ on amorphous InGaZnO₄, by its depth at interface 2, amorphous InGaZnO₄ over amorphous SiO₂", "what_changes": "its depth, and with it the local bonds and strain, which differ from site to site", "about": "These values are gathered from the members' own records, and the series may have further members that aren't given here. A pair of members is compared in the methods that have both. The methods disagree on it if two put it in opposite orders, each by more than any stated margin, and it's otherwise too close to tell if one is within that margin. Signs are counted likewise. A percentage is null where the mean size is within the margin. Agreement between methods doesn't show that they're right.", "quantities": [{"quantity": "the binding energy against the free atoms or radicals, in eV, with the Fermi level at mid-gap in amorphous InGaZnO₄", "methods_and_checks": ["Plane-wave PAW DFT, with waves that fade out about a cutoff of 510 eV and end at 561, the one k-point (¼, ¼, ¼) and 0.01 eV of Gaussian smearing. The meta-GGA r²SCAN and the screened hybrid HSE06 each relaxed all the atoms, at a fixed lattice. The learned potential PET-MAD proposed the forms. Each defect is in its lowest held charge, and a group such as OH is whole unless a note says otherwise. A layer's band edges are calculated apart, in the same functional on a k-mesh, and lined up by the potential at its inner atoms. They are the bulk material's, and lack a thin layer's confinement, though a monolayer's are those of the lone sheet. A crystal's have r²SCAN's shift from spin–orbit coupling, which nothing else has, and a glass's lie in the tails of its bands. Against 10 measured activation energies of H₂'s reaction with dangling bonds and of the H's loss, with zero-point terms, HSE06 was 0.35 eV off on average (16% of their size). That missed our marks, but beat predicting no change between like cases. The others' mean misses were: HISS 0.36 eV (17%), r²SCAN 0.39 eV (18%). At the Si and Ge of a channel, its barriers counted from H₂ in the gas were on average 0.33 eV too low (21%), and its energies to free an H atom 0.48 eV too high (18%). Some of the measured barriers count from H₂ dissolved in the oxide, which could move that first error by 0.1 eV (6%) either way. Those are all in Si, SiGe, SiC or SiO₂, and no other material's, passivant's or step's energy was checked. r²SCAN's anharmonic X–H stretches were on average 2.6% from 12 measured ones, some of them on free surfaces. That failed our check, as it did no better between like cases than predicting no change. Against 10 measured levels of dangling bonds at Si and SiC under SiO₂, HSE06 was 0.58 eV off on average (28% of the gap). That failed our check, as it did no better between like cases than predicting no change. On Si its +1/0 levels were on average 0.31 eV too low (28%), and its 0/−1 levels 0.13 eV too high (12%). On SiC those of a C adatom over a second-layer C, which may not be the measured centre, were 2.01 eV too high (62%). Against 46 measured levels of main-group defects in bulk crystals, placed in the middle of such stacks' channels, HSE06 gave a value for 43, and was 0.13 eV off on average (7% of the gap). That missed our marks, but beat predicting no change between like cases. Against 24 measured levels of transition metals placed likewise, HSE06 was 0.18 eV off on average (13% of the gap). That passed our check. Against 9 measured levels in insulators, which are less surely assigned, HSE06 gave a value for 7, and was 0.54 eV off on average (8% of the insulator's calculated gap), mostly too low. That missed our marks, but beat predicting no change between like cases. Against 36 measured valence offsets at insulators, HSE06 was 0.73 eV off on average (36% of their size), mostly too low. That missed our marks, but beat predicting no change between like cases. HSE06's isotropic hyperfine couplings were a median of 22% from 9 measured ones. That missed our marks, but beat predicting no change between like cases. For amorphous SiO₂ on amorphous InGaZnO₄, the HSE06 barrier for holes from amorphous InGaZnO₄ into amorphous SiO₂, as a mean over its interfaces, is 0.81 eV (51%) under one laboratory's measurement."], "members": [{"member": "at a depth of 1.2 Å (O92, which was bonded to three In)", "note": "At mid-gap HSE06 has the charge +2 when bare, and 0 with the passivant. Bare: In HSE06's charge +2 and −2 the atoms that have moved or rebonded reach nearly or right across the cell, so that form may need its own periodic images. Bare: In HSE06's charge +2 the stack has rebonded well beyond the defect, and an atom over 5 Å away has moved by over 1 Å. Its energy and levels include that rearrangement. Bare: In HSE06 the far atoms' potential fits the model of charge −2 poorly, so its correction is less sure. "}, {"member": "at a depth of 2.2 Å (O134, which was bonded to two Zn and one Ga)", "note": "At mid-gap HSE06 has the charge +2 when bare, and 0 with the passivant. Bare: In HSE06's charge +2 the atoms that have moved or rebonded reach nearly or right across the cell, so that form may need its own periodic images. Bare: In HSE06's charge +2 every held start rebonded, so that the defect left the site at which it was made, or spread into the glass. A level to a charge that stayed includes that rearrangement, which needn't be undone when the carrier returns. Bare: In charge +2 the atoms ended in different forms in HSE06 and r²SCAN, so part of their difference is one of structure. Bare: In HSE06 the far atoms' potential fits the model of charge +2 poorly, so its correction is less sure. With the passivant: In charge 0 the atoms ended in different forms in HSE06 and r²SCAN, so part of their difference is one of structure.", "HSE06": 6.46, "HISS": 6.6, "r²SCAN": 8.07}, {"member": "at a depth of 3.1 Å (O204, which was bonded to one Ga, one In and one Zn)", "note": "At mid-gap HSE06 has the charge +2 when bare, and 0 with the passivant.", "HSE06": 7.16, "HISS": 7.31, "r²SCAN": 8.61}, {"member": "at a depth of 6.3 Å (O192, which was bonded to two In and two Zn)", "note": "At mid-gap HSE06 has the charge +2 when bare, and 0 with the passivant.", "HSE06": 6.27, "HISS": 6.35, "r²SCAN": 7.58}]}, {"quantity": "the energy that passivation takes up, in eV, with atoms exchanged with their elements and the Fermi level at mid-gap in amorphous InGaZnO₄", "methods_and_checks": ["Plane-wave PAW DFT, with waves that fade out about a cutoff of 510 eV and end at 561, the one k-point (¼, ¼, ¼) and 0.01 eV of Gaussian smearing. The meta-GGA r²SCAN and the screened hybrid HSE06 each relaxed all the atoms, at a fixed lattice. The learned potential PET-MAD proposed the forms. Each defect is in its lowest held charge, and a group such as OH is whole unless a note says otherwise. A layer's band edges are calculated apart, in the same functional on a k-mesh, and lined up by the potential at its inner atoms. They are the bulk material's, and lack a thin layer's confinement, though a monolayer's are those of the lone sheet. A crystal's have r²SCAN's shift from spin–orbit coupling, which nothing else has, and a glass's lie in the tails of its bands. Against 10 measured activation energies of H₂'s reaction with dangling bonds and of the H's loss, with zero-point terms, HSE06 was 0.35 eV off on average (16% of their size). That missed our marks, but beat predicting no change between like cases. The others' mean misses were: HISS 0.36 eV (17%), r²SCAN 0.39 eV (18%). At the Si and Ge of a channel, its barriers counted from H₂ in the gas were on average 0.33 eV too low (21%), and its energies to free an H atom 0.48 eV too high (18%). Some of the measured barriers count from H₂ dissolved in the oxide, which could move that first error by 0.1 eV (6%) either way. Those are all in Si, SiGe, SiC or SiO₂, and no other material's, passivant's or step's energy was checked. r²SCAN's anharmonic X–H stretches were on average 2.6% from 12 measured ones, some of them on free surfaces. That failed our check, as it did no better between like cases than predicting no change. Against 10 measured levels of dangling bonds at Si and SiC under SiO₂, HSE06 was 0.58 eV off on average (28% of the gap). That failed our check, as it did no better between like cases than predicting no change. On Si its +1/0 levels were on average 0.31 eV too low (28%), and its 0/−1 levels 0.13 eV too high (12%). On SiC those of a C adatom over a second-layer C, which may not be the measured centre, were 2.01 eV too high (62%). Against 46 measured levels of main-group defects in bulk crystals, placed in the middle of such stacks' channels, HSE06 gave a value for 43, and was 0.13 eV off on average (7% of the gap). That missed our marks, but beat predicting no change between like cases. Against 24 measured levels of transition metals placed likewise, HSE06 was 0.18 eV off on average (13% of the gap). That passed our check. Against 9 measured levels in insulators, which are less surely assigned, HSE06 gave a value for 7, and was 0.54 eV off on average (8% of the insulator's calculated gap), mostly too low. That missed our marks, but beat predicting no change between like cases. Against 36 measured valence offsets at insulators, HSE06 was 0.73 eV off on average (36% of their size), mostly too low. That missed our marks, but beat predicting no change between like cases. HSE06's isotropic hyperfine couplings were a median of 22% from 9 measured ones. That missed our marks, but beat predicting no change between like cases. For amorphous SiO₂ on amorphous InGaZnO₄, the HSE06 barrier for holes from amorphous InGaZnO₄ into amorphous SiO₂, as a mean over its interfaces, is 0.81 eV (51%) under one laboratory's measurement."], "members": [{"member": "at a depth of 1.2 Å (O92, which was bonded to three In)", "note": "At mid-gap HSE06 has the charge +2 when bare, and 0 with the passivant. Bare: In HSE06's charge +2 and −2 the atoms that have moved or rebonded reach nearly or right across the cell, so that form may need its own periodic images. Bare: In HSE06's charge +2 the stack has rebonded well beyond the defect, and an atom over 5 Å away has moved by over 1 Å. Its energy and levels include that rearrangement. Bare: In HSE06 the far atoms' potential fits the model of charge −2 poorly, so its correction is less sure. "}, {"member": "at a depth of 2.2 Å (O134, which was bonded to two Zn and one Ga)", "note": "At mid-gap HSE06 has the charge +2 when bare, and 0 with the passivant. Bare: In HSE06's charge +2 the atoms that have moved or rebonded reach nearly or right across the cell, so that form may need its own periodic images. Bare: In HSE06's charge +2 every held start rebonded, so that the defect left the site at which it was made, or spread into the glass. A level to a charge that stayed includes that rearrangement, which needn't be undone when the carrier returns. Bare: In charge +2 the atoms ended in different forms in HSE06 and r²SCAN, so part of their difference is one of structure. Bare: In HSE06 the far atoms' potential fits the model of charge +2 poorly, so its correction is less sure. With the passivant: In charge 0 the atoms ended in different forms in HSE06 and r²SCAN, so part of their difference is one of structure.", "HSE06": -4.91, "HISS": -5.3, "r²SCAN": -6.36}, {"member": "at a depth of 3.1 Å (O204, which was bonded to one Ga, one In and one Zn)", "note": "At mid-gap HSE06 has the charge +2 when bare, and 0 with the passivant.", "HSE06": -5.61, "HISS": -6.01, "r²SCAN": -6.9}, {"member": "at a depth of 6.3 Å (O192, which was bonded to two In and two Zn)", "note": "At mid-gap HSE06 has the charge +2 when bare, and 0 with the passivant.", "HSE06": -4.72, "HISS": -5.05, "r²SCAN": -5.87}]}]}